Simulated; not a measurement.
{"material": "amorphous Ti₀.₈La₀.₂O₁.₉ on monolayer MoS₂", "family": "amorphous insulators on monolayer channels", "design": {"channel": "MoS2", "host": "Ti", "guest": "La", "share": 0.2, "nitrogen": 0}, "what": "one cell of amorphous Ti₀.₈La₀.₂O₁.₉", "formula": "La8Ti32O76", "method": "Quenched from the melt with the learned potential PET-MAD, which also gave the vibrations, and relaxed with its cell in r²SCAN (our DFT code). The gap with vibrations is from one snapshot, so its difference from the gap at rest is noisy. A gap is at Γ. It passes over one filled level for every 20 anions, and up to as many empty ones that are spread over fewer than ten atoms. The number of empty levels that are passed over is 1 in r²SCAN, 1 in HSE06, and in dielectric-dependent PBE0 1 at rest and 2 in the snapshot. So those four gaps may not all end on the same level. With 1 empty level passed over in each, and the same filled ones, the gaps would be 3.53, 4.72, 5.26 and 5.11 eV. Our DFT code is version 0.2.0, and VASP is version 6.6.1, in our patched build r10. PET-MAD gives forces in two ways, as the gradient of its energy and by a quicker direct prediction, which needn't agree with it. This cell was quenched with the gradient, and the glasses in the method's own check against measurements with the direct forces. The optical permittivity is from r²SCAN in VASP.", "check_against_measurements": {"summary": "This method failed its check, against 20 barriers for holes by photoemission on MoS₂ and WS₂ of one or more layers. A change of insulator was 1.31 eV off (root mean square), where 0.5 was allowed and predicting no change gives 1.28. The values were 1.0 eV off, and the worst, one each of TiO₂ and ZnO, 2.5 eV. Three changes of channel on silica were 0.95 eV off, against 0.57. Six conduction edges by internal photoemission were from 0.4 eV too low to 1.4 eV too high. These figures are from before hydrogen was tethered to the anions in the melt. The channel's gap, which the barrier for electrons subtracts, is unchecked, as are the density, the permittivity and the bonds.", "properties": {}}, "caveats": ["By our own rule, a cell is partly crystallised if its cations' strongest Bragg peak is over half a perfect crystal's. Glassy ones have 0.15 to 0.4 of it, and some lie between.", "The hybrid's gaps of these glasses can miss those of real films by about 2 eV either way. Silica's is 9.9 eV against a measured 8.9 (Afanas'ev and Stesmans, 2000)."], "quench_ps": 14.1, "partly_crystallised": false, "density_g_cm3": 3.842, "optical_permittivity_zz": 4.416, "gap_ev": {"r2scan": 3.526, "hse06": 4.716, "dielectric_dependent_pbe0": 5.256, "dielectric_dependent_pbe0_with_vibrations": 5.146}, "cations": {"La": {"anions_around": 7.5, "median_bond_angstrom": 2.524}, "Ti": {"anions_around": 5.219, "median_bond_angstrom": 1.905}}, "largest_force_left_ev_angstrom": 0.051, "structure_from_learned_potential": {"lattice_angstrom": [[11.853, 0.0, 0.0], [0.0, 11.853, 0.0], [0.0, 0.0, 11.853]], "sites_fractional": [["O", 0.9049, 0.1281, 0.3278], ["Ti", 0.4954, 0.506, 0.3397], ["O", 0.4655, 0.7294, 0.5897], ["Ti", 0.9635, 0.6573, 0.162], ["Ti", 0.564, 0.245, 0.2994], ["O", 0.2332, 0.3427, 0.4245], ["O", 0.2071, 0.5869, 0.3533], ["Ti", 0.5524, 0.6157, 0.1196], ["La", 0.7763, 0.1682, 0.9523], ["O", 0.025, 0.7986, 0.6446], ["O", 0.7967, 0.5566, 0.4168], ["O", 0.8761, 0.6277, 0.6456], ["O", 0.8873, 0.2836, 0.1043], ["O", 0.481, 0.1089, 0.8961], ["Ti", 0.9949, 0.3995, 0.1118], ["O", 0.7469, 0.2711, 0.5531], ["O", 0.997, 0.5232, 0.2482], ["Ti", 0.9581, 0.5227, 0.3989], ["O", 0.5026, 0.4996, 0.0312], ["O", 0.0343, 0.9543, 0.491], ["O", 0.2445, 0.4068, 0.1112], ["Ti", 0.2286, 0.4954, 0.471], ["O", 0.4469, 0.3682, 0.2629], ["Ti", 0.6696, 0.8237, 0.7552], ["O", 0.8599, 0.4936, 0.0885], ["O", 0.4903, 0.3849, 0.8046], ["Ti", 0.7675, 0.5461, 0.7168], ["La", 0.8511, 0.8375, 0.5369], ["O", 0.3676, 0.2835, 0.9945], ["Ti", 0.573, 0.7767, 0.4792], ["O", 0.0376, 0.8256, 0.8933], ["La", 0.1654, 0.7767, 0.397], ["Ti", 0.0581, 0.6779, 0.9251], ["O", 0.4267, 0.7279, 0.0737], ["O", 0.177, 0.6087, 0.5781], ["Ti", 0.581, 0.4175, 0.9251], ["O", 0.0401, 0.3135, 0.238], ["O", 0.6037, 0.3828, 0.4019], ["O", 0.8622, 0.3678, 0.3764], ["O", 0.6773, 0.6535, 0.025], ["Ti", 0.4198, 0.2366, 0.8159], ["O", 0.0657, 0.5784, 0.0535], ["Ti", 0.0303, 0.6538, 0.6269], ["O", 0.2346, 0.8412, 0.5976], ["Ti", 0.342, 0.8073, 0.9753], ["O", 0.8221, 0.0305, 0.5223], ["Ti", 0.4864, 0.9581, 0.8344], ["Ti", 0.2318, 0.3584, 0.9465], ["O", 0.2975, 0.7941, 0.2538], ["O", 0.1078, 0.1562, 0.4225], ["O", 0.2905, 0.4337, 0.6334], ["O", 0.6338, 0.5386, 0.2327], ["Ti", 0.7144, 0.6525, 0.3178], ["Ti", 0.953, 0.0949, 0.4721], ["O", 0.6511, 0.8565, 0.5947], ["O", 0.4205, 0.943, 0.6933], ["O", 0.4761, 0.9551, 0.1824], ["O", 0.9252, 0.2551, 0.8317], ["O", 0.7423, 0.1685, 0.7488], ["Ti", 0.849, 0.2501, 0.6816], ["O", 0.2615, 0.2029, 0.2204], ["O", 0.5985, 0.7539, 0.209], ["O", 0.0952, 0.4083, 0.738], ["O", 0.9696, 0.1976, 0.5928], ["O", 0.3392, 0.6344, 0.7286], ["O", 0.6425, 0.0356, 0.0507], ["O", 0.4299, 0.5984, 0.2388], ["O", 0.0652, 0.3654, 0.9732], ["O", 0.2599, 0.49, 0.8865], ["Ti", 0.1165, 0.9522, 0.6298], ["Ti", 0.4967, 0.0611, 0.0689], ["Ti", 0.2266, 0.5347, 0.7343], ["O", 0.6026, 0.8405, 0.8973], ["O", 0.5783, 0.6243, 0.4272], ["O", 0.5486, 0.152, 0.4083], ["O", 0.6812, 0.4827, 0.6059], ["O", 0.0554, 0.4527, 0.4863], ["O", 0.0688, 0.7433, 0.2188], ["La", 0.1734, 0.2555, 0.6169], ["Ti", 0.8604, 0.2569, 0.2639], ["Ti", 0.9773, 0.4007, 0.8263], ["Ti", 0.9337, 0.9182, 0.8361], ["O", 0.4791, 0.854, 0.3925], ["O", 0.8554, 0.9796, 0.9509], ["O", 0.9215, 0.5488, 0.8674], ["O", 0.6299, 0.2915, 0.9783], ["O", 0.3891, 0.9539, 0.9879], ["O", 0.9932, 0.6714, 0.4583], ["O", 0.263, 0.2623, 0.8151], ["O", 0.0133, 0.0043, 0.7402], ["O", 0.4854, 0.1846, 0.163], ["O", 0.8204, 0.8425, 0.7553], ["O", 0.6617, 0.6652, 0.7361], ["Ti", 0.8081, 0.5766, 0.9782], ["La", 0.4828, 0.5287, 0.6342], ["La", 0.2458, 0.6111, 0.1511], ["Ti", 0.4495, 0.8208, 0.2415], ["O", 0.7103, 0.2359, 0.2493], ["O", 0.7131, 0.4899, 0.8703], ["O", 0.619, 0.9844, 0.7599], ["O", 0.8273, 0.7054, 0.2248], ["O", 0.2039, 0.0679, 0.6309], ["O", 0.4552, 0.1942, 0.6804], ["O", 0.899, 0.7095, 0.012], ["Ti", 0.1577, 0.2535, 0.3233], ["La", 0.6172, 0.0997, 0.5946], ["O", 0.7162, 0.7858, 0.4032], ["O", 0.2069, 0.7294, 0.9826], ["La", 0.7198, 0.8458, 0.0629], ["Ti", 0.3603, 0.7991, 0.6758], ["Ti", 0.357, 0.2993, 0.1509], ["Ti", 0.7338, 0.4019, 0.4741], ["O", 0.8624, 0.4074, 0.7044], ["O", 0.0995, 0.6321, 0.7796], ["O", 0.3928, 0.509, 0.4561], ["O", 0.395, 0.8033, 0.8353]]}, "structure_after_r2scan": {"lattice_angstrom": [[11.853, 0.028, -0.03], [0.028, 12.003, -0.15], [-0.03, -0.15, 11.726]], "sites_fractional": [["O", 0.9084, 0.1226, 0.3222], ["Ti", 0.4985, 0.5065, 0.3375], ["O", 0.4648, 0.7284, 0.5884], ["Ti", 0.9652, 0.6543, 0.1605], ["Ti", 0.5637, 0.2473, 0.2989], ["O", 0.2352, 0.3423, 0.4186], ["O", 0.2086, 0.5822, 0.35], ["Ti", 0.5528, 0.619, 0.12], ["La", 0.7655, 0.1647, 0.9472], ["O", 0.0287, 0.7955, 0.6393], ["O", 0.7985, 0.5487, 0.4142], ["O", 0.8752, 0.6278, 0.6402], ["O", 0.8823, 0.2805, 0.1029], ["O", 0.4753, 0.1091, 0.9016], ["Ti", 0.9885, 0.3924, 0.1111], ["O", 0.741, 0.2672, 0.5509], ["O", 0.9964, 0.5179, 0.2418], ["Ti", 0.9601, 0.5166, 0.3963], ["O", 0.502, 0.5074, 0.0251], ["O", 0.0355, 0.9552, 0.4911], ["O", 0.2429, 0.4082, 0.1122], ["Ti", 0.2314, 0.4937, 0.4683], ["O", 0.4481, 0.3696, 0.26], ["Ti", 0.6705, 0.8216, 0.7625], ["O", 0.8622, 0.4924, 0.0777], ["O", 0.4866, 0.3864, 0.7993], ["Ti", 0.7719, 0.548, 0.7173], ["La", 0.8536, 0.8436, 0.5453], ["O", 0.3667, 0.2886, 0.9921], ["Ti", 0.5792, 0.7758, 0.4841], ["O", 0.0415, 0.8335, 0.8972], ["La", 0.1644, 0.7702, 0.4036], ["Ti", 0.0654, 0.6875, 0.9268], ["O", 0.4292, 0.732, 0.0779], ["O", 0.1774, 0.6085, 0.5762], ["Ti", 0.5786, 0.4205, 0.9204], ["O", 0.0376, 0.3088, 0.238], ["O", 0.6056, 0.3851, 0.3989], ["O", 0.8644, 0.3605, 0.3788], ["O", 0.6782, 0.6579, 0.0264], ["Ti", 0.4208, 0.2377, 0.8181], ["O", 0.0698, 0.5859, 0.0458], ["Ti", 0.0295, 0.6518, 0.6243], ["O", 0.2347, 0.8445, 0.601], ["Ti", 0.349, 0.8079, 0.9751], ["O", 0.8223, 0.0326, 0.5186], ["Ti", 0.4869, 0.9608, 0.8354], ["Ti", 0.2292, 0.3623, 0.9443], ["O", 0.3044, 0.7907, 0.2685], ["O", 0.1103, 0.1583, 0.4242], ["O", 0.2895, 0.4363, 0.6318], ["O", 0.6359, 0.5393, 0.2292], ["Ti", 0.7189, 0.6463, 0.3217], ["Ti", 0.9546, 0.0927, 0.4694], ["O", 0.6529, 0.8583, 0.6012], ["O", 0.4211, 0.9425, 0.6932], ["O", 0.4716, 0.957, 0.1875], ["O", 0.9145, 0.2612, 0.8318], ["O", 0.7396, 0.1639, 0.7436], ["Ti", 0.8458, 0.2476, 0.679], ["O", 0.2594, 0.2021, 0.2135], ["O", 0.5989, 0.7555, 0.2148], ["O", 0.0926, 0.4083, 0.7388], ["O", 0.9684, 0.197, 0.592], ["O", 0.3381, 0.6364, 0.7314], ["O", 0.6389, 0.0337, 0.0537], ["O", 0.4313, 0.5949, 0.2364], ["O", 0.0624, 0.3668, 0.9722], ["O", 0.2581, 0.4928, 0.8885], ["Ti", 0.1146, 0.954, 0.6338], ["Ti", 0.4931, 0.0598, 0.0726], ["Ti", 0.2268, 0.5376, 0.7352], ["O", 0.6074, 0.8418, 0.9047], ["O", 0.5804, 0.6246, 0.4264], ["O", 0.5439, 0.1594, 0.4088], ["O", 0.6803, 0.4825, 0.6059], ["O", 0.0581, 0.4496, 0.4853], ["O", 0.071, 0.7386, 0.2204], ["La", 0.1736, 0.2585, 0.6126], ["Ti", 0.8605, 0.2513, 0.2643], ["Ti", 0.9706, 0.4037, 0.8224], ["Ti", 0.9315, 0.9194, 0.8447], ["O", 0.4936, 0.8624, 0.4], ["O", 0.8533, 0.9827, 0.9604], ["O", 0.9077, 0.5503, 0.8524], ["O", 0.6232, 0.2934, 0.9712], ["O", 0.3866, 0.9538, 0.9888], ["O", 0.9928, 0.6636, 0.4545], ["O", 0.2646, 0.2662, 0.8113], ["O", 0.9995, 0.9993, 0.7371], ["O", 0.4837, 0.1865, 0.1624], ["O", 0.8224, 0.8368, 0.7643], ["O", 0.6644, 0.6664, 0.7357], ["Ti", 0.8063, 0.5806, 0.9748], ["La", 0.4844, 0.5299, 0.635], ["La", 0.2485, 0.6131, 0.1488], ["Ti", 0.4531, 0.826, 0.2494], ["O", 0.7101, 0.2301, 0.2492], ["O", 0.7072, 0.4925, 0.8672], ["O", 0.6207, 0.985, 0.7686], ["O", 0.8282, 0.6996, 0.2252], ["O", 0.196, 0.0712, 0.6423], ["O", 0.4588, 0.1877, 0.6835], ["O", 0.9011, 0.71, 0.0112], ["Ti", 0.1572, 0.2509, 0.3202], ["La", 0.615, 0.093, 0.5918], ["O", 0.7242, 0.7784, 0.4118], ["O", 0.2122, 0.7352, 0.9812], ["La", 0.7223, 0.8485, 0.0719], ["Ti", 0.3617, 0.7993, 0.6764], ["Ti", 0.3545, 0.3009, 0.1495], ["Ti", 0.7346, 0.3978, 0.4769], ["O", 0.8614, 0.4051, 0.6946], ["O", 0.0969, 0.6325, 0.7801], ["O", 0.3948, 0.5095, 0.4553], ["O", 0.4064, 0.8033, 0.8346]]}, "run_times": ["r²SCAN and HSE06 on the channel in our DFT code, 2 runs (3 to 12 atoms): 8 to 30 s each on 16 vCPUs (AMD EPYC, Intel Xeon).", "melt and quench of the film with PET-MAD, 16 runs (128 atoms): 2,041 to 2,748 s each on 4 vCPUs (AMD EPYC).", "relaxation of the sheet on the film with PET-MAD and D3, 16 runs (164 atoms): 357 to 690 s each on 4 vCPUs (AMD EPYC).", "r²SCAN+rVV10 relaxation of the stack in our DFT code, 15 runs (164 atoms): 71 to 168 s each on 16 vCPUs (AMD EPYC, Intel Xeon).", "melt, quench and vibrations of the glass with PET-MAD, on its energy's gradient, 6 runs (116 atoms): 4,289 to 5,906 s each on 4 vCPUs (AMD EPYC).", "r²SCAN relaxation of the glass in our DFT code, 6 runs (116 atoms): 348 to 1,208 s each on 16 vCPUs (AMD EPYC, Intel Xeon).", "levels of the glass in our DFT code, once with HSE06 and twice with dielectric-dependent PBE0, 6 runs (116 atoms): 371 to 544 s each on 16 vCPUs (AMD EPYC).", "r²SCAN+rVV10 relaxation of the stack in our DFT code, with no result as it stopped with an error, 2 runs: 251 to 254 s each on 16 vCPUs (AMD EPYC)."]}